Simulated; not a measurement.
{"material": "amorphous Ta₄₀W₄₀Si₁₀C₁₀", "nominal_atomic_percent": {"C": 10, "Si": 10, "Ta": 40, "W": 40}, "how_its_cells_were_made": "The learned potential PET-MAD-S 1.6 cooled 6 melts of about 100 atoms (starting temperature 4500 K) at 120 K/ps, with its pressure corrected to DFT's, to 45% of their starting temperature, and then to 300 K in a few ps. VASP, in r²SCAN at one k-point, without spin, then relaxed each glass's atoms and volume at 0 K. So fast a quench leaves more disorder than a real glass has, and the composition may really crystallise or unmix.", "cell": "Number 3 of 6. One cell's values scatter about the glass's.", "atoms_in_the_cell": {"C": 10, "Si": 10, "Ta": 40, "W": 40}, "structure": {"method": "A learned potential's quench, relaxed in r²SCAN by VASP.", "cubic_cell_side_angstrom": 11.671, "positions_angstrom": {"C": [[11.13, 11.29, 8.03], [10.51, 6.92, 9.26], [5.57, 2.48, 8.31], [1.97, 1.47, 5.94], [9.73, 10.58, 10.59], [8.34, 5.35, 4.43], [2.95, 4.03, 9.96], [5.25, 8.49, 8.06], [0.04, 7.31, 5.29], [3.71, 11.41, 1.95]], "Si": [[3.13, 5.5, 1.66], [10.25, 3.16, 6.39], [2.6, 11.33, 9.95], [6.53, 0.46, 11.61], [5.97, 11.03, 9.71], [3.91, 7.77, 0.78], [9.14, 3.15, 10.4], [7.75, 1.06, 3.38], [2.99, 8.3, 4.26], [4.61, 11.35, 5.87]], "Ta": [[10.37, 4.79, 8.47], [3.3, 6.01, 10.7], [0.42, 8.61, 3.55], [3.11, 3.25, 0.37], [8.52, 5.26, 6.61], [2.25, 10.46, 5.51], [6.43, 3.14, 11.51], [7.66, 6.34, 2.6], [8.88, 4.33, 1.1], [9.55, 10.92, 4.12], [2.74, 4.94, 7.89], [1.39, 5.94, 3.76], [10.11, 11.38, 0.93], [9.71, 7.17, 4.51], [2.09, 0.45, 0.71], [4.0, 10.31, 8.18], [8.39, 8.67, 6.28], [1.04, 9.47, 8.4], [5.54, 8.0, 10.23], [9.18, 8.91, 1.98], [9.1, 0.16, 7.05], [2.95, 0.88, 3.8], [10.27, 2.15, 2.91], [7.01, 10.98, 5.25], [11.31, 2.19, 11.61], [4.85, 10.3, 3.48], [4.52, 4.09, 3.29], [11.24, 10.01, 6.11], [6.02, 6.47, 7.66], [5.54, 3.78, 6.37], [8.38, 1.68, 1.01], [5.04, 4.17, 9.39], [2.34, 8.97, 10.78], [5.05, 1.4, 1.76], [10.39, 5.67, 11.0], [1.22, 6.87, 0.57], [7.39, 3.59, 3.38], [2.61, 3.53, 5.22], [8.52, 0.6, 9.83], [7.83, 9.74, 11.07]], "W": [[8.17, 2.09, 5.54], [0.02, 11.28, 10.28], [5.47, 1.76, 4.59], [7.19, 10.8, 2.06], [7.92, 2.97, 8.1], [6.3, 0.75, 7.53], [0.9, 6.86, 9.23], [8.52, 7.41, 9.05], [10.21, 4.58, 3.93], [1.75, 7.73, 6.35], [7.15, 8.63, 3.89], [5.71, 5.72, 0.58], [1.48, 2.67, 2.62], [4.64, 1.39, 10.1], [0.36, 9.63, 1.06], [10.65, 8.5, 10.82], [6.52, 6.24, 5.04], [3.74, 6.07, 5.54], [0.37, 11.39, 3.18], [8.17, 7.07, 0.03], [10.75, 1.81, 8.75], [3.71, 1.76, 7.13], [6.98, 9.68, 8.1], [2.03, 2.03, 9.74], [7.59, 5.16, 9.94], [2.67, 9.57, 2.11], [0.25, 5.24, 6.1], [0.94, 2.96, 7.32], [4.68, 10.43, 0.24], [4.77, 7.05, 3.17], [10.54, 6.7, 1.85], [0.89, 4.32, 10.12], [10.72, 7.45, 7.24], [3.41, 7.56, 8.34], [5.03, 8.64, 5.92], [9.73, 9.81, 8.63], [0.16, 4.46, 1.54], [0.05, 1.26, 5.19], [1.35, 0.34, 7.68], [6.24, 8.44, 1.37]]}}, "density": {"method": "The volume that VASP's r²SCAN gave after the learned potential's quench.", "known_error": "Against 31 measured amorphous metals it was 3% high on average, and its root-mean-square error in a change was 9%.", "g_per_cm3": 15.7}, "resistivity": {"method": "Calculated by the Kubo–Greenwood formula, in r²SCAN without spin, by our plane-wave PAW DFT code, at 500 eV on a shifted 3×3×3 mesh. The formula's delta function is broadened to a half-width of 0.1 eV at 1/e of its height. The conductivity is averaged over the axes. The structure is VASP's relaxed one, with no thermal motion, so the temperature enters only by the Fermi function. Spin–orbit coupling, localisation beyond the cell, and a real sample's impurities, voids and surfaces are left out.", "known_error": "It narrowly missed our bar on 93 measured amorphous metals with under 40% of Mn, Fe and Co. It was about 10% low on average, and the root-mean-square error of the logarithm was 26% (32% among films), against 53% for one constant. By a split made afterwards, the 71 that are based on transition metals give 21% against 28%, with 83% of clearly different pairs in the right order, where our bar is 85%. All ten that measure over 300 µΩ cm came out at 0.4 to 0.7 of that. Only one of the 93 held nitrogen, and none was a boride or phosphide of an early transition metal.", "cautions": ["Some of these results are doubtful; see the notes after them."], "at_300_k_microohm_cm": 184.0, "at_other_broadenings_microohm_cm": {"0.05 eV": 202.0, "0.2 eV": 171.0, "0.4 eV": 161.0}, "notes_on_the_results": {"cautions": ["In this cell, the program found no broadening at which the conductivity is level at 300 K.", "Among the checked alloys that were calculated at 100 to 200 µΩ cm, one constant did as well as this method (22%), so a small difference from another such alloy may not be real."]}}, "density_of_states": {"method": "Our sums over the same levels, in r²SCAN without spin, by our plane-wave PAW DFT code, each broadened by exp(−x²/s²) with s = 0.15 eV, and counting both spins.", "known_error": "It wasn't checked against measurements. A measured Sommerfeld coefficient is larger than the bare one, by the electrons' coupling to vibrations and spins.", "at_the_fermi_level_per_ev_and_atom": 0.55}, "run_times": ["r²SCAN ground state and Kubo–Greenwood sums in our DFT code (100 atoms): 241 s on 16 vCPUs (AMD EPYC)."]}